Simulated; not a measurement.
{"formula": "CrNbO4", "space_group": "C2/m", "property": "lattice thermal conductivity", "of": {"temperature_K": 300}, "method": {"name": "the phonons' Boltzmann equation with three-phonon, four-phonon and isotope scattering but none by spins, and wave-like tunnelling between branches, on forces from r²SCAN+U", "program": "The DFT code, phono3py 4.13 and FourPhonon 1.3, with our own scripts for the force constants", "known_error": "In our test of r²SCAN near 300 K on 44 crystals that are bonded in three dimensions, it lay typically 13% above single crystals' measured values and 50% above polycrystals', and one in ten was off by a factor of 2. None of those was a metal or a magnet, or held hydrogen."}, "notes": ["The conductivity is a mean over directions, for the perfect lattice as it is at 0 K, whether or not that survives to this temperature.", "The force constants were fitted to the forces in 58 randomly displaced supercells, with Born charges found by perturbation theory with PBEsol+U, on the crystal as relaxed in that, with a U of 2.8 eV on Cr.", "The forces are those of the antiferromagnetic state that was calculated, at 0 K. Heat that the spins carry is left out, and so is their scattering of phonons. That scattering would lower the lattice's part, above all where the spins are disordered. In our test at 300 K, MnF₂, MnO and MnTe, and NiO and Fe₂O₃ with a U, came out at 0.7 to 1.4 times their measured conductivities, but Cr₂O₃ at 3.4 times.", "The strongest bonds set the cubic forces' share, which says little of a loosely held atom.", "The carriers' medians are weighted by the heat that each mode carries, and that of the free path needn't be the product of the other two. These medians follow whichever modes still carry the heat, so more scattering can raise them.", "Branches are counted from the lowest at each wavevector.", "The phonons' mesh has 910 wavevectors, and a listed mode's share of the heat is that of all its equivalent wavevectors together. The modes nearest Γ also stand for the longer waves that the mesh misses, so their shares, and those of the lowest frequencies, depend on the mesh.", "Tunnelling between branches is in the conductivity, and is left out of the shares of the heat and of the medians.", "The grains' walls are taken to scatter every phonon. The values by axis within one grain include tunnelling.", "The crystal is taken as perfectly ordered, and any mixing of its elements on one kind of site, as in a solid solution, would usually lower the conductivity, and greatly if their masses differ widely.", "The heat capacity and the diffusivity too are the vibrations' alone.", "Wavevectors q are in the reciprocal axes of the conventional cell.", "The remaining notes are on the crystal's structure and ground state.", "In our tests on oxides, the gap in r²SCAN with a U missed measured ones by 0.5 eV on average, and was about as often too wide as too narrow.", "r²SCAN+U can choose the wrong magnetic order, or give one to a crystal that really has none."], "values": {"conductivity_W_per_m_K": 21, "conductivity_by_axis_W_per_m_K": {"a": 18, "b": 28, "c": 17}, "isotopically_pure_conductivity_W_per_m_K": 21, "conductivity_in_100_nm_grains_W_per_m_K": 11, "conductivity_by_axis_within_one_100_nm_grain_W_per_m_K": {"a": 8.8, "b": 16, "c": 8.9}, "frequency_below_which_heat_is_carried_in_100_nm_grains_cm-1": {"50%": 118, "90%": 328}, "percent_of_heat_by_the_lowest_three_branches_in_100_nm_grains": 63, "lattice_thermal_diffusivity_mm2_per_s": 8.8, "isochoric_heat_capacity_MJ_per_m3_K": 2.41, "heat_carriers": {"median_free_path_nm": 87, "median_speed_km_per_s": 3.7, "median_lifetime_ps": 18, "percent_of_heat_capacity_that_carries_half_the_heat": 1.2}, "frequency_below_which_heat_is_carried_cm-1": {"50%": 79, "90%": 252}, "percent_of_heat_by_frequency_cm-1": {"0 to 50": 27, "50 to 100": 36, "100 to 150": 18, "150 to 200": 6, "200 to 250": 3, "250 to 300": 3, "300 to 350": 3, "over 350": 4}, "percent_of_heat_by_branch": {"1": 39, "2": 25, "3": 15, "4": 4, "5": 2, "6": 1, "7 to 36": 14}, "modes_that_carry_the_most_heat": [{"branch": 2, "at": "q = (0, 1/13, 0)", "equivalent_wavevectors": 2, "frequency_cm-1": 23, "speed_km_per_s": 3.7, "lifetime_ps": 390, "percent_of_heat": 3.0}, {"branch": 1, "at": "q = (0, 1/13, 0)", "equivalent_wavevectors": 2, "frequency_cm-1": 21, "speed_km_per_s": 3.2, "lifetime_ps": 450, "percent_of_heat": 2.5}, {"branch": 1, "at": "q = (1/5, 0, 0)", "equivalent_wavevectors": 2, "frequency_cm-1": 18, "speed_km_per_s": 3.1, "lifetime_ps": 570, "percent_of_heat": 2.4}, {"branch": 1, "at": "q = (1/5, 0, −1/7)", "equivalent_wavevectors": 2, "frequency_cm-1": 27, "speed_km_per_s": 3.4, "lifetime_ps": 330, "percent_of_heat": 2.1}, {"branch": 1, "at": "q = (0, 0, 1/7)", "equivalent_wavevectors": 2, "frequency_cm-1": 23, "speed_km_per_s": 3.0, "lifetime_ps": 360, "percent_of_heat": 2.0}, {"branch": 1, "at": "q = (1/5, 1/13, 0)", "equivalent_wavevectors": 4, "frequency_cm-1": 32, "speed_km_per_s": 4.5, "lifetime_ps": 100, "percent_of_heat": 1.8}, {"branch": 3, "at": "q = (1/5, 0, 0)", "equivalent_wavevectors": 2, "frequency_cm-1": 45, "speed_km_per_s": 7.8, "lifetime_ps": 63, "percent_of_heat": 1.6}, {"branch": 2, "at": "q = (0, 0, 1/7)", "equivalent_wavevectors": 2, "frequency_cm-1": 26, "speed_km_per_s": 3.4, "lifetime_ps": 230, "percent_of_heat": 1.6}], "heat_capacity_weighted_anharmonic_linewidth_percent_of_frequency": 0.96, "cubic_forces_at_classical_thermal_displacements_percent_of_harmonic": 13, "four_phonon_percent_of_heat_carrying_phonons_scattering": 3, "tunnelling_percent_of_conductivity": 2}, "structure": {"cell": {"a": 12.337, "b": 3.871, "c": 6.605, "beta": 107.78}, "sites": [["Cr", "4i", 0.204, 0, 0.32], ["Nb", "4i", 0.1044, 0, 0.7305], ["O", "4i", 0.0545, 0, 0.3624], ["O", "4i", 0.1423, 0, 0.0143], ["O", "4i", 0.2606, 0, 0.643], ["O", "4i", 0.3631, 0, 0.3008]], "relaxed_in": "r²SCAN+U (U = 1 eV on Cr)", "starting_structure": "a calculated one from the Open Quantum Materials Database"}, "ground_state": {"method": "r²SCAN+U", "program": "dft", "energy_above_hull_meV_per_atom": 0, "magnetic_order": "antiferromagnetic"}, "notes_on_the_results": {"notes": ["The conductivity would be 4% higher without four-phonon scattering, and unchanged in the relaxation-time approximation.", "Our own correction for the longest sound waves, which phono3py's mesh samples poorly, gives 12% of the conductivity.", "By the fitted force constants, the lowest optical mode at Γ is 110 cm⁻¹, moving the atoms mostly along b, with 89% of its kinetic energy on Nb; and the lowest mode of the waves that double the cell, at q = (0, 0, 1/2), is 62 cm⁻¹, moving the atoms mostly along b, with 58% of its kinetic energy on Nb, 24% on O and 18% on Cr. A mode can be low because its atoms are heavy, so these shares needn't show which atom is held most loosely.", "A separate calculation of its harmonic spectrum, by frozen waves, found no imaginary mode at its own wavevectors."]}, "run_times": {"this_property": ["Drawing of randomly displaced supercells: 2 s on 4 vCPUs (AMD EPYC).", "r²SCAN+U single point, 62 runs (spin-polarised): from 12 s (72 atoms, 4 k-points) to 59 s (120 atoms, 6 k-points) on 16 vCPUs (AMD EPYC), summing to 26 min.", "PBEsol+U single point (24 atoms, 36 k-points, spin-polarised): 14 s on 4 vCPUs (AMD EPYC).", "PBEsol+U single point (24 atoms, 144 k-points, spin-polarised): 13 s on 16 vCPUs (AMD EPYC).", "PBEsol+U relaxation (24 atoms, 36 k-points, spin-polarised, 5 steps): 14 s on 16 vCPUs (AMD EPYC).", "PBEsol+U single point with band energies, 2 runs (24 atoms, 144 k-points, spin-polarised): 20 s (bands at 21 k-points) and 28 s (bands at 98 k-points) on 16 vCPUs (AMD EPYC).", "PBEsol+U DFPT permittivity and Born charges with their ground state (24 atoms, 80 k-points, further k-points of its own for the field's response, spin-polarised): 86 s on 16 vCPUs (AMD EPYC).", "phono3py and FourPhonon, phonon Boltzmann transport with three-phonon scattering and randomly sampled four-phonon processes, after a fit of force constants to given forces (12 atoms, 910 three-phonon q-points): 8.3 min on 16 vCPUs (AMD EPYC).", "Together these used 10 vCPU-hours."]}}